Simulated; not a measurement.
{"formula": "BaLaAl4", "space_group": "F-43m", "property": "Bader charges", "method": {"name": "r²SCAN, with Bader's analysis of the density", "program": "our DFT code", "known_error": "In our tests on over 100 crystals, our DFT code's and VASP's mean charges of an element differed by 0.01 e in the median, and by about 0.3 e at most, in perchlorates, where our DFT code's match a calculation with all the electrons."}, "notes": ["A Bader charge is not an oxidation state: in a salt it's usually smaller, and in an alloy it also counts how the atoms share the space.", "Our own script averages the atoms' charges, and gives any maximum of the density on a bond between two like atoms of a non-metal or metalloid to those atoms.", "Electrons between the atoms, as in an electride, count as an atom's unless the density has a maximum there."], "values": {"mean_charges_e": {"Ba": 0.9, "La": 1.15, "Al": -0.51}, "mean_basin_volumes_Å3": {"Ba": 25.2, "La": 24.6, "Al": 23.1}}, "structure": {"cell": {"a": 8.289}, "sites": [["Ba", "4a", 0, 0, 0], ["La", "4c", 0.25, 0.25, 0.25], ["Al", "16e", 0.6244, 0.6244, 0.6244]], "relaxed_in": "r²SCAN", "starting_structure": "a calculated one from the Alexandria database"}, "ground_state": {"method": "r²SCAN", "program": "our DFT code", "energy_above_hull_meV_per_atom": 56, "magnetic_order": "none"}, "run_times": {"this_property": ["Our DFT code, r²SCAN single point with Bader charges (6 atoms, 9×9×9 k-mesh): 10 s on 4 vCPUs (AMD EPYC)."]}}